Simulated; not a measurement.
{"formula": "La2Sb", "space_group": "I4/mmm", "property": "phonon-limited electrical resistivity", "method": {"name": "An attempt at harmonic phonons and their coupling to each spin's electrons by linear response in PBEsol, without spin–orbit coupling", "program": "dft", "known_error": "It leaves out magnons and disorder of the spins, and in our tests it gave 0.24 to 0.79 times the measured resistivities of seven magnets that are ordered at 300 K, and Fe's current a polarisation of 21%, against 77% measured in a film (arXiv:2412.20531)."}, "notes": ["It's in PBEsol since the DFT code's linear response in r²SCAN doesn't take magnets."], "caution": "The crystal's structure or ground state is in some doubt; see the notes after the results.", "values": {"resistivity_300K_microohm_cm": null}, "structure": {"cell": {"a": 4.602, "c": 18.406}, "sites": [["La", "4c", 0, 0.5, 0], ["La", "4e", 0, 0, 0.1813], ["Sb", "4e", 0, 0, 0.3637]], "relaxed_in": "r²SCAN+rVV10", "starting_structure": "a measured one from the Crystallography Open Database"}, "ground_state": {"method": "r²SCAN+rVV10", "program": "dft", "energy_above_hull_meV_per_atom": 0, "magnetic_order": "ferromagnetic", "kind_of_order_is_decided_in_this_method": false}, "notes_on_the_results": {"notes": ["No value is given. PBEsol loses its moments, so the response would be of another state than the ground state's. Either state may be the real one.", "The remaining notes are on the crystal's structure and ground state.", "The magnetic order is undecided, since the lowest states are too close to rank with confidence. DFT often gives a metal weak moments that the real one lacks, so this one's may not be real."]}, "run_times": {"this_property": ["PBEsol single point, 3 runs (6 atoms): from 11 s (512 k-points) to 31 s (512 k-points, spin-polarised) on 4 vCPUs (AMD EPYC), summing to 55 s.", "PBEsol relaxation (6 atoms, 243 k-points, spin-polarised, 5 steps): 25 s on 4 vCPUs (AMD EPYC).", "Together these used 5.3 vCPU-minutes."]}}